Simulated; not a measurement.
{"material": "A monolayer of NbOI₂, of NbOI₂'s type, at +2% strain along y (with x held)", "series": ["A monolayer of NbOI₂: the strain along y (with x held) changes"], "method": "Plane-wave PAW DFT in VASP, with static nuclei and a dipole correction, for a free-standing layer. It's relaxed in r²SCAN+rVV10 at 700 eV and 8×4 k-points, and everything is relaxed again in each of r²SCAN, PBEsol and LDA. The strain is from each method's own relaxed lattice (positive is tensile), and is held. No larger cell was tried, so an antipolar or other form could lie lower. HSE06 gives single points on the r²SCAN+rVV10 structures, at 450 eV and 6×4 k-points. Levels are generalised Kohn–Sham ones, on the mesh and the lines of symmetry, or for HSE06 on its mesh and at the main method's edges and valleys. Spin–orbit coupling is left out unless it's named, and starts with spin were tried in r²SCAN+rVV10. The layer's type of structure is assumed, and it may never have been made in that form. The polar form is tested by shaking it and relaxing it again without symmetry, in one cell. A reversal is the same in every cell, on the polar form's lattice. Its path is a climbing-image elastic band without symmetry, by way of the lowest of several forms that lie midway between the polarities. Any other of those that lies under that band's top gets a band too, and the lowest top, to within 1%, is the barrier. It's tested for a lower way beside it, by its curvatures or, if it's a midway form, by a shake. HSE06's barrier is only the highest of its energies at the summits and wells of r²SCAN+rVV10's path, and not its own saddle's. Real layers switch by nuclei and moving walls, so the barrier gives no coercive field or Curie temperature. The FFT grids are set by hand, so that compared runs share them, and VASP warns wherever one is under its accurate size.", "definitions": "The layer has metal–oxygen chains along x, which halogens bridge along y, in a rectangular cell of 8 atoms. Its polar shift is the metals' along x, from midway between their oxygens. The pairing is the difference between the long and short metal–metal distances along y. The polarisation is the dipole per area, from Berry phases on the straight way from no shift, and the effective charge is a metal's share of that dipole over the shift. The barrier is the top of the path over the polar form, with that form's lattice held.", "known_errors": ["Against measurements, r²SCAN+rVV10's mean absolute error, as a share of their mean, is 0.4% for lattice constants (16 values; 8% in changes between like cases, with 15 of 16 the right way; mark met); 21% for polar displacements in the types of NbOI₂ and CuInP₂S₆ (8 values, mostly too low; 33% in changes between like cases, with 5 of 5 the right way; mark missed); 5% for the metals' pairing in NbOI₂'s type (3 values, mostly too high; 16% in changes between like cases, with 3 of 3 the right way; mark met); and it's right on whether one cell is polar, antipolar or centred for 17 of 17 compounds (mark met). The marks are our own, and were set beforehand. Nearly all those measurements are of bulk crystals, and some at room temperature. They don't include the lattices of SnS, SnSe, GeS or GeSe, on which the methods differ far more.", "Polarisations and barriers weren't checked against measurements. In an early sample of these monolayers, r²SCAN+rVV10's barriers differ from the RPA's by 4.6% (4 cases, mostly above, and 8% at worst). A barrier depends steeply on the lattice. Repeats with other shakes and four times the search found no lower form, and moved the relaxed barriers by up to 0.2 meV a cell in SnS, GeSe and In₂Se₃, and 2.5 meV (0.9%) in CuInP₂S₆.", "In an early sample, Quantum ESPRESSO differs from VASP by 0.1% (2 cases, mostly below, and 0.8% at worst) in the polarisation, and 3.0% (2 cases, and 47% at worst) in the barrier. Each such percentage is the sum of the differences' sizes over the sum of the values'. A later case can differ by more than the sample's worst.", "Band edges and gaps weren't checked against measurements. These methods' gaps, HSE06's included, are usually under a free layer's quasiparticle gap."], "verdict": {"r²SCAN+rVV10": "The polar form is a local minimum.", "r²SCAN": "The polar form is a local minimum.", "PBEsol": "The polar form is a local minimum.", "LDA": "It has no polar well of 0.1 meV a cell or more.", "methods_agree_on_whether_it_has_a_stable_polar_form": "no"}, "form_relaxed_from_a_polar_start": {"r²SCAN+rVV10": {"lattice_A": [3.894, 7.661], "thickness_A": 4.56, "polar_shift_A": 0.106, "pairing_A": 1.304}, "r²SCAN": {"lattice_A": [3.916, 7.701], "thickness_A": 4.55, "polar_shift_A": 0.132, "pairing_A": 1.307}, "PBEsol": {"lattice_A": [3.86, 7.616], "thickness_A": 4.52, "polar_shift_A": 0.032, "pairing_A": 1.276}, "LDA": {"lattice_A": [3.834, 7.55], "thickness_A": 4.5, "polar_shift_A": 0.0, "pairing_A": 1.263}, "r²SCAN+rVV10_bonds_A": ["Nb: 1 O at 1.84, 1 O at 2.05, 2 I at 2.78, 2 I at 2.91"], "tension_along_x_and_y_N_per_m": {"r²SCAN+rVV10": [0.1, 1.36], "r²SCAN": [0.09, 1.32], "PBEsol": [0.12, 1.26], "LDA": [0.03, 1.33]}, "polarisation_pC_per_m": {"r²SCAN+rVV10": 110.0, "r²SCAN": 131.0, "PBEsol": 36.0, "HSE06": 107.0}, "effective_charge_e": {"r²SCAN+rVV10": 9.6, "r²SCAN": 9.3, "PBEsol": 10.4, "HSE06": 9.4}, "gap_eV": {"r²SCAN+rVV10": 1.057, "r²SCAN": 1.109, "PBEsol": 0.592, "PBEsol with spin–orbit coupling": 0.576, "LDA": 0.542, "HSE06": 1.746}, "valence_and_conduction_edges_against_the_vacuum_above_eV": {"r²SCAN+rVV10": [-5.509, -4.453], "r²SCAN": [-5.497, -4.388], "PBEsol": [-5.206, -4.613], "PBEsol with spin–orbit coupling": [-5.167, -4.591], "LDA": [-5.368, -4.827], "HSE06": [-5.91, -4.164]}, "their_places": {"r²SCAN+rVV10": ["X", "Γ"], "PBEsol with spin–orbit coupling": ["Γ", "Γ"], "HSE06": ["X", "Γ"]}}, "other_forms'_energies_on_that_lattice_meV_per_cell": {"with no polar shift": {"r²SCAN+rVV10": 19.52, "r²SCAN": 43.66, "PBEsol": 0.16, "LDA": 0.0, "HSE06": 54.87}, "with the cell's two metals shifted opposite ways": {"r²SCAN+rVV10": 3.22, "r²SCAN": 4.97, "PBEsol": 0.13, "LDA": "relaxes to no shift"}}, "reversal_with_the_lattice_held": {"barrier_meV_per_cell": {"r²SCAN+rVV10": 10.51, "r²SCAN": 22.84, "PBEsol": 0.17, "HSE06": 28.96}, "methods_agree_that_the_top_is_above_the_polar_form": "yes", "route": {"r²SCAN+rVV10": "By the form with the cell's two metals shifted opposite ways, with a top on each side of that.", "r²SCAN": "By the form with the cell's two metals shifted opposite ways, with a top on each side of that.", "PBEsol": "By the form with no polar shift, which is its top to within 0.5 meV."}, "r²SCAN+rVV10_path": {"note": "The second half is the first one's image.", "distance_over_all_atoms_A": [0.0, 0.04, 0.08, 0.12, 0.16, 0.21], "energy_meV_per_cell": [0.0, 2.1, 7.5, 10.5, 6.5, 3.2], "polar_shift_A": [0.11, 0.09, 0.08, 0.05, 0.02, 0.0], "bonds_at_the_top_A": ["Nb: 1 O at 1.84, 1 O at 2.05, 2 I at 2.78, 2 I at 2.91", "Nb: 1 O at 1.94, 1 O at 1.95, 2 I at 2.78, 2 I at 2.91"], "largest_force_left_at_the_top_eV_per_A": 0.007}}, "r²SCAN+rVV10_structure_relaxed_from_a_polar_start": {"cell_A": [[3.8938, 0.0, 0.0], [0.0, 7.6614, 0.0], [0.0, 0.0, 19.0]], "fractional_positions": {"Nb": "0.0353 0.7926 0.5000; 0.0353 0.2074 0.5000", "O": "0.5080 0.7887 0.5000; 0.5080 0.2113 0.5000", "I": "0.0056 0.0000 0.6199; 0.0056 0.0000 0.3801; 0.0020 0.5000 0.5978; 0.0020 0.5000 0.4022"}}, "run_times": ["r²SCAN+rVV10 relaxation in VASP, 5 runs (8 atoms): 585 to 1,957 s each on 32 vCPUs (AMD EPYC, Intel Xeon).", "r²SCAN+rVV10 relaxation in VASP, 4 runs (8 atoms): 365 to 1,318 s each on 16 vCPUs (AMD EPYC, Intel Xeon).", "r²SCAN+rVV10 single point and bands in VASP (8 atoms): 321 s on 32 vCPUs (Intel Xeon).", "r²SCAN+rVV10 elastic band in VASP, 4 runs (8 atoms): 1,932 to 3,247 s each on 32 vCPUs (AMD EPYC, Intel Xeon).", "r²SCAN+rVV10 Berry phases in VASP (8 atoms): 1,248 s on 32 vCPUs (AMD EPYC).", "r²SCAN relaxation in VASP, 3 runs (8 atoms): 244 to 1,645 s each on 16 vCPUs (AMD EPYC).", "r²SCAN single point and bands in VASP (8 atoms): 634 s on 32 vCPUs (AMD EPYC).", "r²SCAN relaxation in VASP, 3 runs (8 atoms): 568 to 1,220 s each on 32 vCPUs (AMD EPYC, Intel Xeon).", "r²SCAN elastic band in VASP, 3 runs (8 atoms): 1,902 to 3,637 s each on 32 vCPUs (AMD EPYC).", "r²SCAN Berry phases in VASP (8 atoms): 1,550 s on 32 vCPUs (Intel Xeon).", "PBEsol relaxation in VASP, 4 runs (8 atoms): 204 to 1,890 s each on 8 vCPUs (AMD EPYC).", "PBEsol single point and bands in VASP (8 atoms): 510 s on 16 vCPUs (AMD EPYC).", "PBEsol single point and bands with spin–orbit coupling in VASP (8 atoms): 1,597 s on 32 vCPUs (Intel Xeon).", "PBEsol relaxation in VASP, 3 runs (8 atoms): 597 to 1,331 s each on 16 vCPUs (AMD EPYC, Intel Xeon).", "PBEsol elastic band in VASP, 2 runs (8 atoms): 756 to 1,869 s each on 32 vCPUs (AMD EPYC).", "PBEsol Berry phases in VASP (8 atoms): 1,056 s on 16 vCPUs (AMD EPYC).", "LDA relaxation in VASP, 4 runs (8 atoms): 362 to 2,030 s each on 8 vCPUs (AMD EPYC).", "LDA single point and bands in VASP (8 atoms): 425 s on 16 vCPUs (AMD EPYC).", "LDA relaxation in VASP, 2 runs (8 atoms): 807 to 904 s each on 16 vCPUs (AMD EPYC).", "HSE06 single point in VASP, 4 runs (8 atoms): 1,000 to 1,559 s each on 32 vCPUs (AMD EPYC, Intel Xeon).", "r²SCAN+rVV10 single points with spin in VASP (8 atoms): 752 s on 32 vCPUs (Intel Xeon).", "r²SCAN+rVV10 single points with spin in VASP (8 atoms): 1,466 s on 16 vCPUs (AMD EPYC).", "HSE06 Berry phases in VASP (8 atoms): 2,448 s on 16 vCPUs (AMD EPYC)."]}